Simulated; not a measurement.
{"formula": "YScGa3", "space_group": "Cmcm", "property": "optical response and colour of a metal", "method": {"name": "r²SCAN", "program": "dft", "known_error": "In our tests on 21 metals, its reflectance near 633 nm missed the measured one by 4 percentage points in the median, but by 19 to 28 in copper, TiN and AuAl₂, and in an earlier test by 38 in VN."}, "notes": ["The spectrum is that of independent particles, without local fields or spin–orbit coupling. The free electrons' damping isn't calculated, but taken as 0.1 eV. The transitions between bands are smeared by 0.1 eV, and their lifetimes, which would smooth peaks and dips, are left out.", "A reflectance is a flat surface's at normal incidence, and the colour is that of its mirror reflection in daylight. They and ε are means over polarisations. The film is free-standing and has that mean ε, and the sunlight is AM1.5G. The sphere is far smaller than the wavelength, and a value for a range is a mean over photon energy. The dip is the lowest clear local minimum from 390 to 750 nm, and its place is only rough.", "The lowest plasmon is taken as the first energy at which ε₁ rises through zero with an ε₂ under 2, or under 5 if that zero is sharp. The strongest peak of energy loss can lie far higher. Over 8 eV ε₁ often grazes zero, so the plasmon can be many eV wide, and another zero could have counted. Its energy hasn't been tested against measurement."], "structure": {"cell": {"a": 4.095, "b": 24.721, "c": 4.06}, "sites": [["Y", "4c", 0, 0.0753, 0.25], ["Sc", "4c", 0, 0.7958, 0.25], ["Ga", "4c", 0, 0.3767, 0.25], ["Ga", "4c", 0, 0.4749, 0.25], ["Ga", "4c", 0, 0.6814, 0.25]], "relaxed_in": "r²SCAN", "starting_structure": "a calculated one from the Alexandria database"}, "values": {"unscreened_plasma_energy_of_free_electrons_eV": 3.05, "least_unscreened_plasma_energy_over_polarisations_eV": 2.09, "polarisation_of_plasmon_and_onset": "along c", "lowest_plasmon_eV": 14.09, "interband_onset_eV": null, "reflectance_percent": {"450 nm": 39, "550 nm": 45, "633 nm": 53, "650 nm": 54}, "permittivity_at_633_nm": {"ε1": -1.8, "ε2": 16}, "dip_in_reflectance": {"wavelength_nm": 430, "reflectance_percent": 39}, "interband_ε2": {"0.5 eV": 28, "0.75 eV": 36, "1 eV": 33, "1.25 eV": 23, "1.5 eV": 24, "2 eV": 16, "3 eV": 11, "5 eV": 11}, "plasmonic_quality_−ε1/ε2_at_633_nm": 0.11, "colour_CIELAB": {"L*": 74, "a*": 3, "b*": 8, "C*": 8}, "sunlight_absorbed_by_an_opaque_piece_percent": 48, "daylight_through_a_10_nm_film_percent": 33, "width_of_hyperbolic_range_eV": 0.0, "absorption_of_a_small_sphere_in_water_um2_per_um3": {"400 to 700 nm": 17, "700 to 1350 nm": 5.7}, "mean_interband_ε2_from_800_to_2500_nm": 29}, "ground_state": {"method": "r²SCAN", "program": "dft", "energy_above_hull_meV_per_atom": 9, "magnetic_order": "none"}, "notes_on_the_results": {"notes": ["The free electrons' plasma energy is 3.05 eV (3.1 along a, 2.1 along b and 3.7 along c). The plasmon is given for light polarised along c, where the crystal conducts best. That polarisation's ε₁ first rises through zero at 0.66 eV, but with an ε₂ of 24 that is too damped to count as a plasmon. The lowest zero that is sharp, or has little loss, is the plasmon at 14.09 eV.", "Up to 8 eV, the mean ε₂ of the transitions between bands has local peaks of 39 at 0.8 eV and 14 at 3.8 eV. For light polarised along c, the ε₂ of the transitions between bands is already over 1 at 0.3 eV, the lowest energy that is looked at, so no onset is given. A clear window, in which it stays under 1 just above the plasmon, is looked for only where the plasmon lies under 5 eV.", "At 633 nm, by axis, ε is 4.4 + 13i along a, −5.0 + 19i along b and −4.7 + 17i along c. Depending on the polarisation, it reflects 43% along a, 58% along b and 57% along c, a contrast of 16 points by the unrounded values.", "The absorption of a small sphere of it in water has no strong, clear peak between 0.5 and 5 eV, but rises to 49 μm² per μm³ by 5 eV. The sphere's plasmon needs ε₁ near −3.5 and a small ε₂.", "From 3.94 eV to 4.97 eV, ε₁ is negative for one polarisation and positive for another, and that is the widest of several such stretches. But to count as hyperbolic it has to be larger in size than ε₂ in both, and no such range is 0.05 eV wide. Within that stretch it comes nearest at 4.22 eV, where ε is 0.83 + 10i along a, −0.83 + 15i along b and −1.1 + 14i along c."]}, "run_times": {"this_property": ["r²SCAN single point with independent-particle optics (10 atoms, 288 k-points, 79 empty bands): 64 min on 4 vCPUs (AMD EPYC)."]}}